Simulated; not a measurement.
{"formula": "Pu2SnCl8", "space_group": "C2/m", "property": "Bader charges", "method": {"name": "r²SCAN+rVV10, with Bader's analysis of the density", "program": "our DFT code", "known_error": "In our tests on over 100 crystals, our DFT code's and VASP's mean charges of an element differed by 0.01 e in the median, and by about 0.3 e at most, in perchlorates, where our DFT code's match a calculation with all the electrons."}, "notes": ["A Bader charge is not an oxidation state: in a salt it's usually smaller, and in an alloy it also counts how the atoms share the space.", "Our own script averages the atoms' charges, and gives any maximum of the density on a bond between two like atoms of a non-metal or metalloid to those atoms.", "The values leave out spin–orbit coupling.", "The remaining notes are on the crystal's structure and ground state.", "A partly filled 5f shell has several states in r²SCAN, and a calculation can end in one that is up to 0.1 eV per atom above the lowest, with another gap and another ranking of the magnetic orders.", "r²SCAN puts the filled 5f levels of plutonium too high and the empty ones too low, so the real gap may be much wider than r²SCAN's, as it was by 1.5 to 2 eV in our tests of three dioxides.", "r²SCAN+rVV10 can choose the wrong magnetic order, or give one to a crystal that really has none."], "caution": "The crystal's structure or ground state is in some doubt; see the notes after the results.", "values": {"mean_charges_e": {"Pu": 2.06, "Sn": 1.36, "Cl": -0.68}, "mean_basin_volumes_Å3": {"Pu": 19.9, "Sn": 22.1, "Cl": 28.5}}, "structure": {"cell": {"a": 20.141, "b": 4.042, "c": 7.148, "beta": 88.33}, "sites": [["Pu", "4i", 0.3391, 0, 0.6652], ["Sn", "2a", 0, 0, 0], ["Cl", "4i", 0.1101, 0, 0.5557], ["Cl", "4i", 0.1421, 0, 0.0523], ["Cl", "4i", 0.2643, 0, 0.3157], ["Cl", "4i", 0.4786, 0, 0.737]], "relaxed_in": "r²SCAN+rVV10", "starting_structure": "a calculated one from the Alexandria database"}, "ground_state": {"method": "r²SCAN+rVV10", "program": "our DFT code", "energy_above_hull_meV_per_atom": 62, "magnetic_order": "antiferromagnetic"}, "notes_on_the_results": {"notes": ["The remaining notes are on the crystal's structure and ground state.", "The ground state's moments on plutonium are the spins alone, without the orbital moments that spin–orbit coupling brings. The real moments on plutonium, and their order, may be quite different, or they may vanish."]}, "run_times": {"this_property": ["Our DFT code, r²SCAN+rVV10 single point with Bader charges (22 atoms, 72 k-points, spin-polarised): 2.6 min on 16 vCPUs (Intel Xeon)."]}}